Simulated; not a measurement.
{"formula": "PbHgBr2", "space_group": "R-3m", "property": "spin–orbit splittings at the band edges", "method": {"name": "r²SCAN with spin–orbit coupling", "program": "dft", "known_error": "In our tests on 11 semiconductors with no atom heavier than tellurium, r²SCAN's split-off energies were typically 5% under the measured ones (in Carrier and Wei, arXiv:cond-mat/0403409), while its gaps are usually too narrow, and its spin splittings have had only one test against measurement (Sakano et al., arXiv:1205.3005)."}, "notes": ["The bands, and so the gap, were made self-consistent with spin–orbit coupling, with no atom moved.", "The crystal has an inversion, which with time reversal keeps every level twofold, so no band's spins are split.", "Coordinates of k are in the reciprocal axes of the conventional cell.", "The remaining notes are on the crystal's structure and ground state.", "Without spin–orbit coupling, the gap in r²SCAN+rVV10 of a compound of Pb, Bi or Po can be far wider than the real one, as it is in PbTe and Bi₂Te₃.", "With spin–orbit coupling a gap in r²SCAN+rVV10 is usually too narrow, so it needn't be nearer the real one than the gap without."], "caution": "The crystal's structure or ground state is in some doubt; see the notes after the results.", "values": {"r²SCAN_gap_without_the_coupling_eV": 1.98, "r²SCAN_gap_with_the_coupling_eV": 1.52, "valence_top_at": "zone-boundary point k = (0, 0.5, 1)", "conduction_bottom_at": "Γ", "valence_spin_splitting_meV": 0, "valence_spin_splitting_coefficient_α_eV_Å": 0, "conduction_spin_splitting_meV": 0, "conduction_spin_splitting_coefficient_α_eV_Å": 0}, "structure": {"cell": {"a": 4.321, "c": 27.202}, "sites": [["Pb", "3a", 0, 0, 0], ["Hg", "3b", 0, 0, 0.5], ["Br", "6c", 0, 0, 0.27]], "relaxed_in": "r²SCAN+rVV10", "starting_structure": "a calculated one from the Alexandria database"}, "ground_state": {"method": "r²SCAN+rVV10", "program": "dft", "energy_above_hull_meV_per_atom": 132, "magnetic_order": "none"}, "notes_on_the_results": {"notes": ["Without the coupling, neither edge is a threefold level that lies clear of the other bands, so no split-off energy is given.", "The remaining notes are on the crystal's structure and ground state.", "The crystal's strongest bonds, judged by their lengths, formed layers before its relaxation, and now form a three-dimensional network."]}, "run_times": {"this_property": ["r²SCAN single point, 2 runs (4 atoms): 5 s (81 k-points) and 11 s (338 k-points) on 4 vCPUs (Intel Xeon).", "r²SCAN single point with band energies, 2 runs (4 atoms, 81 k-points): 6 s (bands at 8 k-points) and 11 s (bands at 60 k-points) on 4 vCPUs (Intel Xeon).", "r²SCAN+SOC single point with band energies (4 atoms, 81 k-points, with a search for the band edges over many further k-points): 4 s on 16 vCPUs (Intel Xeon).", "Together these used 3.3 vCPU-minutes."]}}